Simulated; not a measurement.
{"formula": "CaMg4Sn2", "space_group": "P4_2/mnm", "property": "surface energy and work function", "of": {"face": "(1 0 0)", "termination": "half a plane of Ca, with Mg at 0.82 Å beneath it as cut"}, "method": {"name": "r²SCAN on a slab", "program": "dft", "known_error": "In our r²SCAN tests, work functions were 0.2 eV too low on average and up to 0.7 (37 faces of 16 crystals), and five elements' mean surface energies within 21% of measurement; compounds' are untested."}, "notes": ["The surface stress is rough: in our test on one face of a metal, it went from 0.8 to 1.9 N/m with the mesh and the thickness.", "The cut leaves half of one plane on each side, and a face that ends in a whole plane can have very different values.", "The cut breaks 14.9 Ca–Mg (3.85 to 3.89 Å), 14.9 Mg–Mg (3.19 to 3.20 Å), 7.5 Ca–Sn (3.45 to 3.65 Å) and 5.0 Mg–Sn (2.91 Å) bonds per nm², for the two new faces together.", "The slab is bare and stoichiometric. A learned potential (PET-OMat) chose its cut and starting positions, from which r²SCAN relaxed it. A reconstruction may have been missed, and no other thickness was tried.", "The values leave out spin–orbit coupling."], "values": {"surface_energy_J_per_m2": 0.81, "work_function_eV": 3.36, "tensile_surface_stress_averaged_over_directions_N_per_m": -0.1, "outer_atoms_move_out_from_slab_middle_A": {"Ca": -0.48}}, "structure": {"cell": {"a": 8.817, "c": 4.558}, "sites": [["Ca", "2a", 0, 0, 0], ["Mg", "8i", 0.1552, 0.5924, 0], ["Sn", "4f", 0.2924, 0.2924, 0]], "relaxed_in": "r²SCAN", "starting_structure": "a calculated one from the Alexandria database", "slab": {"atoms": 56, "thickness_A": 17.6, "surface_cell": {"a": 4.56, "b": 17.63, "gamma": 90.0}}}, "ground_state": {"method": "r²SCAN", "program": "dft", "energy_above_hull_meV_per_atom": 54, "magnetic_order": "none"}, "notes_on_the_results": {"notes": ["Another cut of this face gives 0.81 J/m², as the mean of its two sides."]}, "run_times": {"this_property": ["The learned potential PET-OMat, first guess at the structure, which DFT may not use (14 atoms): 12 s on 4 vCPUs (AMD EPYC).", "The learned potential PET-OMat, screening and relaxations of candidate slabs, 5 runs: from 60 s (at most 112 atoms, 1 face) to 5.1 min (at most 112 atoms, 11 faces) on 16 vCPUs, summing to 12 min.", "r²SCAN relaxation in a fixed cell, 5 runs (cell with vacuum): from 53 s (28 atoms, 24 k-points, 4 steps) to 2.8 min (56 atoms, 24 k-points, 7 steps) on 16 vCPUs (Intel Xeon), summing to 9.6 min.", "r²SCAN single point, 9 runs: from 13 s (14 atoms, 672 k-points) to 3.3 min (56 atoms, 48 k-points, cell with vacuum) on 16 vCPUs, summing to 12 min.", "r²SCAN single point (14 atoms, 660 k-points): 2.9 min on 4 vCPUs (Intel Xeon 6975P-C).", "Together these used 9.1 vCPU-hours.", "These runs were for 5 cuts of its faces together."]}}